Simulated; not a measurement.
{"formula": "USb2", "space_group": "P4/nmm", "property": "altermagnetism and spin splitting", "method": {"name": "r²SCAN+rVV10", "program": "dft", "known_error": "Its classing of a given order agreed with a second analysis for all 137 antiferromagnets in our tests, so it is as sure as the calculated order and structure."}, "notes": ["These values belong to the calculated collinear order, which may well not be the real one, and another order would have others.", "In the calculated order, spins are opposed in half of the U–U pairs at 4.32 Å and in half at 4.95 Å. The real crystal's pattern can be another.", "The values leave out spin–orbit coupling.", "The remaining notes are on the crystal's structure and ground state.", "A partly filled 5f shell has several states in r²SCAN, and a calculation can end in one that is up to 0.1 eV per atom above the lowest, with another gap and another ranking of the magnetic orders. In our tests, r²SCAN's volumes for metals with moments on uranium ran from 4% too small to 7% too large.", "The moments on uranium are the spins alone, without the orbital moment, which opposes the spin and is usually as large or larger. The real moments on uranium, and their order, may be quite different, and in many such metals they vanish.", "DFT can miss strong correlation in the 5f bands of uranium, so the real states at the Fermi level may be quite different.", "r²SCAN+rVV10 can give a metal moments that are too large, or that the real one lacks, and can choose the wrong order."], "caution": "The crystal's structure or ground state is in some doubt; see the notes after the results.", "structure": {"origin_choice": 2, "cell": {"a": 4.316, "c": 8.841}, "sites": [["U", "2c", 0.25, 0.25, 0.2799], ["Sb", "2a", 0.75, 0.25, 0], ["Sb", "2c", 0.25, 0.25, 0.6392]], "relaxed_in": "r²SCAN+rVV10", "starting_structure": "a measured one from the Crystallography Open Database"}, "values": {"is_altermagnet": false, "largest_spin_moment_within_a_sphere_μB": 2.26}, "measured": ["Measured: ordered moment 1.88 μB (for U).", "Measured: ordered moment 1.9 μB (for U, at a low temperature, by neutron diffraction, on a single crystal)."], "ground_state": {"method": "r²SCAN+rVV10", "program": "dft", "energy_above_hull_meV_per_atom": 0, "magnetic_order": "antiferromagnetic"}, "notes_on_the_results": {"notes": ["It isn't an altermagnet, since a translation takes one spin's atoms to the other's, which makes the two spins' bands the same at every k-point. None of the orders that were searched is one.", "The remaining notes are on the crystal's structure and ground state.", "In its magnetic order, a distortion strains the crystal by up to 1.5% and shifts atoms by up to 0.02 Å, which is averaged out in the structure that is given."]}}